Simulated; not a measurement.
{"formula": "BaCoIrO6", "space_group": "P312", "property": "electronic permittivity and Born charges", "method": {"name": "HSE06 perturbation theory, with the ions held, on the structure from r²SCAN+U (U = 2.3 eV on Co), in its magnetic order and averaged over that order's domains", "program": "dft", "known_error": "In our tests of HSE06 on 15 magnetic insulators, beside four in which it gave no value or didn't finish, the electronic permittivity was typically 6% from the measured one, and no crystal's mean error was much over 10%, except in two compounds of Eu, whose values were 20 and 51% too high."}, "notes": ["The indices and the reflectance, at normal incidence, hold well below the gap and above the vibrations, and the polarisability is by Clausius and Mossotti's relation. A single permittivity is a mean over directions, and the single index and the reflectance follow from the mean electronic permittivity. The principal indices are listed lowest first, and the birefringence is their spread.", "Tensors have x along a and y in the plane of a and b, and a Born tensor is that of the atom at its site's listed position, with a row for each direction of the field.", "The structure's stability wasn't tested in HSE06.", "The values leave out spin–orbit coupling.", "The remaining notes are on the crystal's structure and ground state.", "The ground state leaves out spin–orbit coupling, which may narrow its gap.", "r²SCAN+U can choose the wrong magnetic order, or give one to a crystal that really has none."], "caution": "Some of these results are doubtful; see the notes after them.", "structure": {"cell": {"a": 5.079, "c": 5.667}, "sites": [["Ba", "1a", 0, 0, 0], ["Co", "1d", "1/3", "2/3", 0.5], ["Ir", "1f", "2/3", "1/3", 0.5], ["O", "6l", 0.0044, 0.397, 0.6874]], "relaxed_in": "r²SCAN+U (U = 2.3 eV on Co)", "starting_structure": "a calculated one from the Alexandria database"}, "values": {"electronic_permittivity": 7.33, "refractive_index": 2.71, "principal_refractive_indices": [2.021, 2.992, 2.992], "birefringence": 0.972, "reflectance_below_the_gap": 0.212, "electronic_polarisability_Å3_per_formula_unit": 20.5, "electronic_permittivity_tensor": [[8.95, 0, 0], [0, 8.95, 0], [0, 0, 4.08]], "born_charges_e": [{"site": "Ba", "mean": 3.09, "tensor": [[2.53, 0, 0], [0, 2.53, 0], [0, 0, 4.21]]}, {"site": "Co", "mean": 2.03, "tensor": [[2.59, 0, 0], [0, 2.59, 0], [0, 0, 0.92]]}, {"site": "Ir", "mean": 6.38, "tensor": [[8.0, 0, 0], [0, 8.0, 0], [0, 0, 3.14]]}, {"site": "O", "mean": -1.92, "tensor": [[-2.75, -0.16, -1.6], [-0.75, -1.63, -0.11], [-0.55, 0.34, -1.38]]}]}, "ground_state": {"method": "r²SCAN+U", "program": "dft", "energy_above_hull_meV_per_atom": 40, "magnetic_order": "antiferromagnetic"}, "notes_on_the_results": {"notes": ["Where the gap without exact exchange is narrow or closed, as it is here, HSE06's electronic permittivity can be far off.", "The remaining notes are on the crystal's structure and ground state.", "In its magnetic order, a distortion strains the crystal by up to 0.6% and shifts atoms by up to 0.01 Å, which is averaged out in the structure that is given.", "Where a spin is spread over several atoms, as here, the gap in r²SCAN+U was mostly from a tenth to nearly all of HSE06's in our tests."]}, "run_times": {"this_property": ["HSE06 single point (18 atoms, 36 k-points, spin-polarised): 63 s on 16 vCPUs (AMD EPYC).", "HSE06 DFPT permittivity and Born charges with their ground state (18 atoms, 36 k-points, spin-polarised): 99 min on 32 vCPUs (AMD EPYC).", "Together these used 53 vCPU-hours."]}}